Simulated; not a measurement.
{"formula": "Y2PSe", "space_group": "Pmmn", "property": "plasma frequency and Fermi velocity", "method": {"name": "r²SCAN", "program": "The DFT code and BoltzTraP2 26.3.1", "known_error": "In our tests on 28 metals, its plasma frequencies missed the measured ones by 13% in the median and were mostly too high, most of all in the magnets Fe and FeSn, at 1.7 and 2.6 times the measured."}, "notes": ["BoltzTraP2 interpolated the bands from 1224 irreducible k-points. The sums over the Fermi surface are at 300 K, without spin–orbit coupling. The plasma frequency is Drude's, unscreened. All electrons are taken to have one mean free path λ, which isn't calculated. Correlations that make electrons heavier are left out."], "structure": {"origin_choice": 2, "cell": {"a": 4.029, "b": 5.705, "c": 8.162}, "sites": [["Y", "2a", 0.25, 0.25, 0.1107], ["Y", "2a", 0.25, 0.25, 0.6468], ["P", "2b", 0.25, 0.75, 0.125], ["Se", "2b", 0.25, 0.75, 0.6201]], "relaxed_in": "r²SCAN", "starting_structure": "a calculated one from the Alexandria database"}, "values": {"plasma_frequency_eV": 4.08, "rms_fermi_velocity_1e5_m_per_s": 7.31, "resistivity_times_mean_free_path_1e-16_ohm_m2": 22.6, "lowest_plasma_frequency_eV": 2.83, "highest_plasma_frequency_eV": 5.09, "resistivity_times_mean_free_path_along_best_axis_1e-16_ohm_m2": 15.5, "resistivity_times_mean_free_path_along_worst_axis_1e-16_ohm_m2": 42.7}, "ground_state": {"method": "r²SCAN", "program": "dft", "energy_above_hull_meV_per_atom": 10, "magnetic_order": "none"}, "notes_on_the_results": {"notes": ["The plasma frequency is 5.09 eV along b, 3.99 along a and 2.83 along c, with a root mean square of 4.08. On their own k-mesh, these sums have 0.28 states per eV and atom at the Fermi level.", "The resistivity times λ is 15.5 × 10⁻¹⁶ Ω m² along b, 22.3 along a and 42.7 along c, with a harmonic mean of 22.6.", "The remaining notes are on the crystal's structure and ground state.", "The crystal lies 10 meV per atom above another structure of this formula, one built by analogy with a form of Y₂PS, in space group R-3m."]}, "run_times": {"this_property": ["r²SCAN single point with band energies (8 atoms, 240 k-points, bands at 84 k-points): 15 s on 4 vCPUs (AMD EPYC).", "r²SCAN single point with band energies, 6 runs (8 atoms, 240 k-points): from 8 s (bands at 200 k-points) to 22 s (bands at 1,224 k-points) on 16 vCPUs, summing to 87 s.", "BoltzTraP2, band interpolation and Boltzmann transport, 4 runs (8 atoms, 4 bands): from 5 s (84 irreducible k-points) to 9 s (1,224 irreducible k-points) on 4 vCPUs (AMD EPYC), summing to 25 s.", "Together these used 26 vCPU-minutes."]}}